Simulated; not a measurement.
{"formula": "AgTeO2F", "space_group": "P2_1/m", "property": "relaxed structure and formation energy", "method": {"name": "r²SCAN+rVV10", "program": "our DFT code", "known_error": "On layered crystals in our tests, it missed measured formation enthalpies by 0.08 eV per atom and volumes by 1.9% on average. Its competing phases and elements may have used any of our builds. Put on one zero, their energies agreed within 0.13 meV per atom in nine of ten, but about one magnetic run in fifty ended in another state."}, "notes": ["The values with spin–orbit coupling rest on a further run, with no atom moved. All the others leave it out. In our tests on six compounds, our DFT code and VASP differed by 0.01 eV per atom on average in the coupling's effect on the formation energy.", "The hull is built from a list of measured and predicted phases of these elements, in the same method. Most of those were relaxed by a learned potential and then loosely by DFT, which in a few left the potential's cell as it was.", "In our tests the cohesive energies of 22 transition metals missed by 0.4 eV per atom on average, and a compound carries its elements' errors in proportion.", "A label such as O1 counts that element's sites, in the structure's order.", "The formation energy is relative to fcc Ag, trigonal Te, O₂ molecules and F₂ molecules.", "Our list of phases has no other structure of this formula, so none was compared.", "r²SCAN+rVV10 puts Cu's and Ag's filled d levels too high, so such a compound's gap is typically 0.8 to 1.5 eV too narrow, and can close."], "values": {"formation_energy_eV_per_atom": -1.053, "energy_above_hull_meV_per_atom": 134, "cohesive_energy_eV_per_atom": 3.5, "band_gap_eV": 1.79, "gap_is_direct": true, "least_direct_gap_eV": 1.79, "density_g_per_cm3": 6.09, "volume_Å3_per_atom": 15.61, "magnetic_order": "none", "formation_energy_with_spin_orbit_eV_per_atom": -1.039, "band_gap_with_spin_orbit_eV": 1.74, "least_direct_gap_with_spin_orbit_eV": 1.74, "dimensions_of_bonding": 3, "is_polar": false, "nearest_neighbours_Å": {"Te–O": 1.83, "Te–F": 2.16, "Ag–O": 2.42}, "neighbours": {"Ag": "4 O (3 at 2.42 and 1 at 2.81 Å) and 3 F (1 at 2.53 and 2 at 2.61 Å)", "Te": "4 O (1 at 1.83, 1 at 2.12 and 2 at 2.13 Å) and 1 F at 2.16 Å", "O1": "3 Te (1 at 2.12 and 2 at 2.13 Å) and 1 Ag at 2.81 Å", "O2": "1 Te at 1.83 Å and 3 Ag at 2.42 Å", "F": "1 Te at 2.16 Å and 3 Ag (1 at 2.53 and 2 at 2.61 Å)"}, "shortest_distances_of_other_pairs_Å": {"Ag–Ag": 3.61}, "lowest_mixture_of_other_formulas": [{"formula": "Te2O3F2", "space_group": "P-1", "share_of_atoms": 0.467, "formation_energy_eV_per_atom": -1.567, "structure_is_from": "the Materials Project"}, {"formula": "AgTeO3", "space_group": "P2_1/m", "share_of_atoms": 0.333, "formation_energy_eV_per_atom": -0.852, "structure_is_from": "the Materials Project"}, {"formula": "Ag2F", "space_group": "P-3m1", "share_of_atoms": 0.2, "formation_energy_eV_per_atom": -0.858, "structure_is_from": "the Materials Project"}], "energy_above_that_mixture_meV_per_atom": 134}, "structure": {"cell": {"a": 5.474, "b": 4.066, "c": 7.017, "beta": 89.06}, "sites": [["Ag", "2e", 0.2242, 0.25, 0.118], ["Te", "2e", 0.2032, 0.25, 0.6109], ["O", "2e", 0.897, 0.25, 0.4299], ["O", "2e", 1.0034, 0.25, 0.8223], ["F", "2e", 0.4886, 0.25, 0.8188]], "relaxed_in": "r²SCAN+rVV10", "before_relaxation": {"source": "a calculated one from the Alexandria database", "space_group": "P2_1/m", "cell": {"a": 5.744, "b": 4.165, "c": 7.45, "beta": 90.2}, "sites": [["Ag", "2e", 0.2078, 0.25, 0.1101], ["Te", "2e", 0.1789, 0.25, 0.6236], ["O", "2e", 0.9056, 0.25, 0.4237], ["O", "2e", 0.9689, 0.25, 0.8136], ["F", "2e", 0.4424, 0.25, 0.8294]]}}, "notes_on_the_results": {"notes": ["DFT reaches this structure both by itself and after a learned potential has taken the relaxation's first steps. No distortion of lower symmetry was looked for, except any that an order of spins or orbitals brings, so the crystal may be unstable against one.", "Through its 4 O and 3 F, Ag shares edges with 6 Ag and 3 Te, and corners with 3 Te. Through its 4 O and 1 F, Te shares edges with 3 Ag and 2 Te, and corners with 3 Ag and 2 Te (Te–O–Te 146°).", "The crystal's strongest bonds, judged by their lengths, formed layers before its relaxation, and now form a three-dimensional network. A bond that joins them, Ag–F, has shortened from 2.93 to 2.61 Å.", "No moments survive from a start with parallel spins.", "The band gap is direct, at the zone-boundary point k = (0, 0, 0.5). The valence bands are as high at Γ, to within 0.01 eV. Here k is in the reciprocal axes of the conventional cell."]}, "run_times": {"relaxation_and_ground_state": ["The learned potential PET-MAD, first guess at the structure, which DFT may not use (10 atoms): 10 s on 4 vCPUs (AMD EPYC).", "Our DFT code, r²SCAN+rVV10 single point, 3 runs (10 atoms): from 6 s (48 k-points) to 16 s (48 k-points, spin-polarised) on 4 vCPUs (AMD EPYC), summing to 38 s.", "Our DFT code, r²SCAN+rVV10 relaxation, 2 runs (10 atoms): 9 s (240 k-points, 2 steps) and 14 s (60 k-points, 11 steps) on 16 vCPUs (AMD EPYC).", "Our DFT code, r²SCAN+rVV10 relaxation, 2 runs (10 atoms): 16 s (48 k-points, 7 steps) and 24 s (36 k-points, 9 steps) on 4 vCPUs (AMD EPYC).", "Our DFT code, r²SCAN+rVV10 single point with band energies (10 atoms, 72 k-points, bands at 124 k-points): 6 s on 16 vCPUs (AMD EPYC).", "Our DFT code, r²SCAN+rVV10 single point with band energies (10 atoms, 72 k-points, bands at 11 k-points): 10 s on 4 vCPUs (AMD EPYC).", "Our DFT code, r²SCAN+rVV10+SOC single point with band energies (10 atoms, 48 k-points, bands at 12 k-points): 5 s on 16 vCPUs (AMD EPYC).", "Together these used 16 vCPU-minutes."]}}